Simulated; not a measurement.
{"formula": "BaIrZnGa2", "space_group": "P4/mmm", "property": "surface energy and work function", "of": {"face": "(1 0 0)", "termination": "half a plane of BaGa, with IrZnGa at 2.41 Å beneath it as cut"}, "method": {"name": "r²SCAN on a slab", "program": "dft", "known_error": "In our r²SCAN tests, work functions were 0.2 eV too low on average and up to 0.7 (37 faces of 16 crystals), and five elements' mean surface energies within 21% of measurement; compounds' are untested."}, "notes": ["The surface stress is rough: in our test on one face of a metal, it went from 0.8 to 1.9 N/m with the mesh and the thickness.", "The cut leaves half of one plane on each side, and a face that ends in a whole plane can have very different values.", "The cut breaks 16.9 Ba–Ga (3.44 Å), 8.4 Ba–Zn (3.40 Å) and 4.2 Ir–Ga (2.41 Å) bonds per nm², for the two new faces together.", "The slab is bare and stoichiometric. A learned potential (PET-OMat) chose its cut and starting positions, from which r²SCAN relaxed it. A reconstruction may have been missed, and no other thickness was tried.", "The values leave out spin–orbit coupling."], "caution": "Some of these results are doubtful; see the notes after them.", "structure": {"cell": {"a": 4.811, "c": 4.924}, "sites": [["Ba", "1a", 0, 0, 0], ["Ir", "1d", 0.5, 0.5, 0.5], ["Zn", "1c", 0.5, 0.5, 0], ["Ga", "2e", 0, 0.5, 0.5]], "relaxed_in": "r²SCAN", "starting_structure": "a calculated one from the Open Quantum Materials Database", "slab": {"atoms": 30, "thickness_A": 14.4, "surface_cell": {"a": 4.92, "b": 9.62, "gamma": 90.0}}}, "values": {"surface_energy_J_per_m2": 0.9, "work_function_eV": 2.51, "tensile_surface_stress_averaged_over_directions_N_per_m": 1.6, "outer_atoms_move_out_from_slab_middle_A": {"Ba": 0.01, "Ga": 0.01}}, "ground_state": {"method": "r²SCAN", "program": "dft", "energy_above_hull_meV_per_atom": 0, "magnetic_order": "none"}, "notes_on_the_results": {"notes": ["The slab loses the crystal's weak moments, of up to 0.03 μB, so its energy is counted from the crystal without them. A run can lose moments even where they would lower its energy, so a slab with moments may be lower.", "Another cut of this face gives 0.86 J/m², as the mean of its two sides."]}, "run_times": {"this_property": ["The learned potential PET-OMat, first guess at the structure, which DFT may not use (5 atoms): 10 s on 4 vCPUs (Intel Xeon).", "The learned potential PET-OMat, screening and relaxations of candidate slabs, 3 runs (at most 96 atoms): from 48 s (1 face) to 5.1 min (12 faces) on 16 vCPUs (AMD EPYC), summing to 7.3 min.", "r²SCAN relaxation in a fixed cell, 6 runs (spin-polarised, cell with vacuum): from 75 s (15 atoms, 64 k-points, 5 steps) to 4.2 min (15 atoms, 48 k-points, 6 steps) on 16 vCPUs, summing to 14 min.", "r²SCAN single point, 13 runs: from 19 s (15 atoms, 132 k-points, cell with vacuum) to 4.7 min (30 atoms, 72 k-points, spin-polarised, cell with vacuum) on 16 vCPUs, summing to 15 min.", "r²SCAN single point, 3 runs: from 24 s (5 atoms, 2,016 k-points) to 63 s (15 atoms, 144 k-points, cell with vacuum) on 4 vCPUs (Intel Xeon), summing to 2.2 min.", "Together these used 9.7 vCPU-hours.", "These runs were for 6 cuts of its faces together."]}}